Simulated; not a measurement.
{"formula": "TiFe2Rh", "space_group": "F-43m", "property": "relaxed structure and formation energy", "method": {"name": "r²SCAN", "program": "dft", "known_error": "On magnetic metals in our tests, it missed measured formation enthalpies by 0.08 eV per atom and volumes by 2% on average. Its competing phases and elements may have used any of our builds. Put on one zero, their energies agreed within 0.13 meV per atom in nine of ten, but about one magnetic run in fifty ended in another state."}, "notes": ["A learned potential took the relaxation's first steps, and DFT finished it. No distortion of lower symmetry was looked for, except any that an order of spins or orbitals brings, so the crystal may be unstable against one.", "The hull is built from a list of measured and predicted phases of these elements, in the same method. Most of those were relaxed by a learned potential and then loosely by DFT, which in a few left the potential's cell as it was.", "In our tests the cohesive energies of 22 transition metals missed by 0.4 eV per atom on average, and a compound carries its elements' errors in proportion.", "The states at the Fermi level are averaged over about 0.1 eV.", "A label such as Fe1 counts that element's sites, in the structure's order.", "The formation energy is relative to ω-Ti (lower in r²SCAN than its usual form), ferromagnetic bcc Fe and fcc Rh.", "Our list of phases has no other structure of this formula, so none was compared.", "r²SCAN puts the magnetic metals Cr, Fe and Co too low in energy beside many of their compounds, so one that has been made can seem unstable, most of all where that element is among its competing phases. In our tests, the formation energies of CoSb, Co₂P, Zr₂Co, HfCo₂, FeGe, FeSi and Cr₃Si lay about 0.1 to 0.2 eV per atom above measured ones, but those of Pt's alloys with Cr or Fe (CrPt₃, FePt, FePt₃ and Fe₃Pt) lay about as far below.", "r²SCAN can give a metal moments that are too large, or that the real one lacks, and can choose the wrong order."], "structure": {"cell": {"a": 5.959}, "sites": [["Ti", "4a", 0, 0, 0], ["Fe", "4b", 0.5, 0.5, 0.5], ["Fe", "4c", 0.25, 0.25, 0.25], ["Rh", "4d", 0.75, 0.75, 0.75]], "relaxed_in": "r²SCAN", "before_relaxation": {"source": "a calculated one from the Open Quantum Materials Database", "space_group": "F-43m", "cell": {"a": 5.947}, "sites": [["Ti", "4a", 0, 0, 0], ["Fe", "4b", 0.5, 0.5, 0.5], ["Fe", "4c", 0.25, 0.25, 0.25], ["Rh", "4d", 0.75, 0.75, 0.75]]}}, "values": {"formation_energy_eV_per_atom": -0.35, "energy_above_hull_meV_per_atom": 62, "cohesive_energy_eV_per_atom": 5.21, "band_gap_eV": 0.0, "states_at_fermi_level_per_eV_per_atom": 0.35, "unenhanced_sommerfeld_coefficient_mJ_per_K2_per_mol_of_atoms": 0.83, "density_g_per_cm3": 8.24, "volume_Å3_per_atom": 13.23, "magnetic_order": "ferrimagnetic", "kind_of_order_is_decided_in_this_method": true, "net_moment_μB_per_formula_unit": 4.87, "dimensions_of_bonding": 3, "is_polar": false, "nearest_neighbours_Å": {"Fe–Fe": 2.58, "Ti–Fe": 2.58, "Ti–Rh": 2.58}, "neighbours": {"Ti": "10 Fe (4 at 2.58 and 6 at 2.98 Å) and 4 Rh at 2.58 Å", "Fe1": "4 Fe at 2.58 Å, 4 Rh at 2.58 Å and 6 Ti at 2.98 Å", "Fe2": "4 Fe at 2.58 Å, 4 Ti at 2.58 Å and 6 Rh at 2.98 Å", "Rh": "4 Ti at 2.58 Å and 10 Fe (4 at 2.58 and 6 at 2.98 Å)"}, "lowest_mixture_of_other_formulas": [{"formula": "Ti9Rh11", "space_group": "I4/m", "share_of_atoms": 0.455, "formation_energy_eV_per_atom": -0.842, "structure_is_from": "our own calculations"}, {"formula": "Fe", "share_of_atoms": 0.409}, {"formula": "TiFe2", "space_group": "Fd-3m", "share_of_atoms": 0.136, "formation_energy_eV_per_atom": -0.218, "structure_is_by_analogy": true}], "energy_above_that_mixture_meV_per_atom": 62}, "notes_on_the_results": {"notes": ["The TiFe₂ in the mixture lies 7 meV per atom below a measured form, which is in space group P6_3/mmc (COD 1539904)."]}, "run_times": {"relaxation_and_ground_state": ["The learned potential PET-OMat, first guess at the structure, which DFT may not use (4 atoms): 8 s on 4 vCPUs (Intel Xeon).", "r²SCAN single point, 2 runs (4 atoms, spin-polarised): 11 s (6×6×6 k-mesh) and 14 s (8×8×8 k-mesh, light settings) on 4 vCPUs.", "r²SCAN relaxation (4 atoms, 9×9×9 k-mesh, spin-polarised, 5 steps): 19 s on 4 vCPUs (Intel Xeon).", "r²SCAN relaxation, 3 runs (spin-polarised): from 12 s (4 atoms, 16×16×16 k-mesh, 4 steps) to 18 s (8 atoms, 392 k-points, 6 steps) on 16 vCPUs, summing to 43 s.", "r²SCAN single point, 17 runs: from 5 s (4 atoms, 9×9×9 k-mesh, light settings) to 36 s (16 atoms, 6×6×6 k-mesh, spin-polarised, light settings) on 4 vCPUs, summing to 5.1 min.", "r²SCAN single point (16 atoms, 216 k-points, spin-polarised, light settings): 13 s on 16 vCPUs (AMD EPYC).", "r²SCAN single point with band energies (4 atoms, 16×16×16 k-mesh, bands at 145 k-points, spin-polarised): 33 s on 4 vCPUs (Intel Xeon).", "Together these used 41 vCPU-minutes."]}}